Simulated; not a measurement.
{"formula": "C18H12N4", "space_group": "P-1", "property": "band gap", "method": {"name": "HSE06, without phonons or spin–orbit coupling, but for the values that name the coupling", "program": "dft", "known_error": ""}, "notes": ["Coordinates of k are in the reciprocal axes of the conventional cell."], "values": {"band_gap_eV": 2.16, "gap_type": "direct", "valence_top_at": "zone-boundary point k = (0, 0, 0.5)", "conduction_bottom_at": "zone-boundary point k = (0, 0, 0.5)", "least_direct_gap_eV": 2.16, "band_gap_with_spin_orbit_eV": 2.16}, "structure": {"cell": {"a": 6.332, "b": 7.511, "c": 8.005, "alpha": 104.23, "beta": 92.85, "gamma": 104.63}, "sites": [["C", "2i", 0.0171, 0.2025, 0.4027], ["C", "2i", 0.0511, 0.9285, 0.495], ["C", "2i", 0.1911, 0.311, 0.9309], ["C", "2i", 0.2711, 0.4343, 0.8304], ["C", "2i", 0.2769, 0.157, 0.9307], ["C", "2i", 0.3054, 0.776, 0.3809], ["C", "2i", 0.4377, 0.4045, 0.7304], ["C", "2i", 0.4419, 0.1255, 0.8298], ["C", "2i", 0.4755, 0.7502, 0.2717], ["H", "2i", 0.0627, 0.3342, 1.0112], ["H", "2i", 0.2034, 0.5528, 0.8291], ["H", "2i", 0.2125, 0.0618, 1.0097], ["H", "2i", 0.2563, 0.6706, 0.4549], ["H", "2i", 0.505, 0.502, 0.6542], ["H", "2i", 0.4925, 0.9954, 0.1743], ["N", "2i", 0.0567, 0.316, 0.3254], ["N", "2i", 0.2134, 0.913, 0.39]], "relaxed_in": "r²SCAN+rVV10", "starting_structure": "a measured one from the Crystallography Open Database"}, "ground_state": {"method": "r²SCAN+rVV10", "program": "dft", "energy_above_hull_meV_per_atom": 289, "band_gap_eV": 1.62, "magnetic_order": "none"}, "notes_on_the_results": {"notes": ["Spin–orbit coupling doesn't change the gap in r²SCAN on this structure, and so is taken not to change HSE06's.", "The remaining notes are on the crystal's structure and ground state.", "Its volume ends 7% smaller than in the measured structure from which it began. The calculation leaves out thermal and zero-point expansion."]}, "run_times": {"this_property": ["HSE06 single point with band energies (34 atoms, 36 k-points, bands at 6 k-points): 23 s on 16 vCPUs (AMD EPYC).", "r²SCAN single point, 2 runs (34 atoms): 7 s (36 k-points) and 10 s (120 k-points) on 16 vCPUs (AMD EPYC).", "r²SCAN single point with band energies, 2 runs (34 atoms, 36 k-points): 6 s (bands at 7 k-points) and 10 s (bands at 116 k-points) on 16 vCPUs (AMD EPYC).", "r²SCAN+SOC single point with band energies (34 atoms, 36 k-points, with a search for the band edges over many further k-points): 14 s on 16 vCPUs (AMD EPYC).", "Together these used 19 vCPU-minutes.", "Of these, the runs added for a study of the band edges with spin–orbit coupling (methods run: r²SCAN, r²SCAN+SOC) used 13 vCPU-minutes.", "A calculation may also rest on runs that weren't added for it."]}}